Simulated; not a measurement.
{"material": "amorphous SiO₂/largely crystalline HfO₂ with an oxide layer of 75% Tc and 25% Be", "family": "dipole layers between amorphous silica and largely crystalline hafnia", "design": {"dopant": "Be", "codopant": "Tc", "share": 75}, "added_cations_1e14_per_cm2": {"Be": 1.81, "Tc": 5.44}, "method": "Learned potentials made this structure. NEP89 quenched the two films, and PET-MAD relaxed them, and then, with every mass set to 25 u, melted the middle of the stack at 5000 K, held it at 3200 K for 4.5 ps, cooled it to 1400 K in 9 ps and then to 100 K, and relaxed it. r²SCAN at 500 eV (PAW, Γ point, dipole correction) then relaxed it for up to 12 steps, towards 0.12 eV/Å. Atoms tagged 0 stayed where the potentials put them, and those tagged 2 moved as one body. The undoped stacks' and crystalline oxides' values were calculated beforehand in the DFT code, with the same PAW files. A threshold shift is the vacuum step of a blank, which is the same stack with a layer of HfO₂, less this stack's. In trials with Tc alone, no chain of bonds joined the silica to the hafnia in 8 of 11 cells. The shift of such a cell is that of two separate faces with the oxide between them, and not of a bonded gate stack.", "check_against_measurements": "This method missed its check: for six elements, differences between mean shifts were 0.32 V off, where 0.25 was allowed and predicting no change gives 0.44. That supports a large change's direction, and not its size. The other quantities are unchecked. No measured shift was compared for Be. No measured shift was compared for Tc.", "limits": "There is no silicon channel, gate metal or fixed charge, and the layer was put at the interface by hand. The potentials have no explicit long-range electrostatics. PET-MAD's energies favour large dipoles more than r²SCAN's do, so it probably exaggerates differences between layers. The slab's free faces can set its gap. The melt's height is fixed by an assumed volume for each oxide, which the added thickness mostly repeats.", "note": "This is one small glass. Its step scatters from glass to glass by 0.6 to 1.2 V, depending on the layer, so only the mean of many is a prediction. A state's shares are as the DFT code divides it among the atoms, and another division would give other shares.", "zero_of_the_shifts": "The blank only adds HfO₂ to HfO₂, which should shift nothing, yet its vacuum step lies 0.26 ± 0.05 V from that of the stack with no layer, for an unknown cause. So the zero of these shifts is unsure by about that much, and those from the blank were mostly more negative than the measured ones.", "r2SCAN": {"vacuum_step_hafnia_less_silica_eV": -0.874, "slab_gap_eV": 0.887, "highest_filled_state_shares": {"Si": 0.01, "O": 0.94, "Hf": 0.05, "Tc": 0.0, "Be": 0.0}, "lowest_empty_state_shares": {"Si": 0.0, "O": 0.46, "Hf": 0.04, "Tc": 0.5, "Be": 0.0}, "threshold_shift_V": -0.959, "largest_force_left_eV_per_angstrom": 0.277, "dopants": {"Be": {"effective_coordination_number": 3.37, "oxygen_bond_angstrom": 1.581, "share_of_its_oxygens_on_Si": 0.33, "share_of_its_oxygens_on_Hf": 0.67}, "Tc": {"effective_coordination_number": 4.06, "oxygen_bond_angstrom": 1.736, "share_of_its_oxygens_on_Si": 0.12, "share_of_its_oxygens_on_Hf": 0.46}}, "Si_O_Si_bridges": 45, "oxygens_on_one_Si": 6, "O_O_bonds": 0}, "structure_from_the_learned_potentials": {"cell_angstrom": [10.5, 10.5, 31.0], "elements": "Si O O O O Si O Si O O O O O O O O Si O O O O Si Si O Si Si Si Si O O O O O O O O O Si O O O Si Si O O O Si O Si Si Si Si O O Si O O O O O O O Si Si O O Si Si O Si O O Hf O O O Hf O O Hf O Hf Hf Hf O O O Hf Hf Hf O O O O O O O O O O O Hf O Hf Hf O O O Hf Hf O Hf O Hf O O O O O Hf Hf O O O O O Hf O O O O Hf Hf O Hf O O O O O O O Hf Hf O O O O Tc O Tc Tc O O Tc Be O O Tc O O O O O Be O O O O O Tc O O O O", "tags": "1111100110011010000000000111011101111111110010011001101101101011000000012121111111212112121212121221222211211111112122222122211122122111222212221111111111111111111111111111111", "positions_angstrom": [[0.936, 9.735, 13.256], [7.146, 4.213, 12.111], [7.892, 8.309, 15.446], [1.52, 8.701, 14.369], [4.091, 10.409, 10.478], [8.188, 0.898, 6.841], [1.486, 5.811, 5.192], [2.766, 0.539, 11.145], [8.411, 5.696, 14.994], [5.612, 6.841, 7.189], [10.018, 4.666, 8.452], [8.047, 3.149, 9.934], [1.262, 5.612, 12.433], [2.063, 1.444, 7.812], [6.024, 6.852, 14.226], [3.98, 1.221, 5.864], [5.26, 0.381, 6.435], [0.76, 6.857, 7.508], [5.217, 0.581, 8.035], [10.128, 4.132, 5.945], [8.543, 2.496, 7.168], [6.962, 6.324, 7.988], [1.515, 7.2, 6.102], [6.756, 0.891, 6.029], [4.861, 9.972, 9.143], [2.489, 5.144, 13.375], [9.572, 2.658, 10.366], [9.513, 1.748, 13.278], [9.312, 0.175, 5.867], [5.265, 3.576, 10.469], [9.807, 6.579, 10.974], [3.612, 4.371, 12.512], [3.102, 7.544, 6.315], [0.172, 8.792, 12.168], [3.114, 2.119, 11.318], [2.24, 10.432, 12.547], [6.272, 9.428, 9.746], [0.583, 3.554, 15.293], [1.596, 0.13, 10.092], [10.318, 1.773, 9.194], [6.749, 5.454, 9.437], [6.749, 3.098, 13.337], [1.259, 4.335, 5.906], [4.125, 8.691, 8.45], [1.484, 5.696, 9.818], [7.865, 5.227, 7.122], [2.407, 1.551, 6.182], [8.782, 9.002, 10.395], [0.46, 5.435, 11.062], [0.943, 5.465, 8.329], [9.067, 4.085, 7.201], [7.74, 9.156, 9.156], [7.91, 1.938, 13.533], [0.387, 9.993, 7.732], [9.417, 8.046, 11.526], [10.17, 3.038, 14.045], [1.448, 0.438, 5.486], [9.609, 1.695, 11.66], [5.382, 2.38, 12.758], [7.754, 7.709, 8.42], [10.376, 3.952, 10.939], [8.077, 10.421, 8.187], [6.819, 4.143, 10.468], [4.34, 3.108, 11.752], [0.643, 8.482, 5.549], [5.111, 9.277, 6.11], [0.287, 9.986, 6.108], [4.492, 8.036, 6.993], [2.027, 2.975, 5.448], [0.948, 0.635, 8.733], [1.867, 4.512, 7.409], [1.856, 4.321, 14.619], [8.606, 9.909, 24.269], [7.748, 3.811, 17.064], [4.725, 9.902, 25.755], [3.723, 4.831, 20.181], [9.51, 1.391, 20.703], [3.504, 6.184, 22.164], [6.388, 3.13, 22.442], [4.08, 5.015, 18.077], [3.643, 3.024, 22.12], [0.032, 6.22, 18.126], [0.771, 1.148, 25.366], [7.167, 2.904, 18.848], [7.491, 1.16, 23.986], [8.229, 9.545, 22.241], [2.146, 6.412, 19.084], [6.022, 1.155, 25.38], [6.525, 8.295, 21.994], [3.363, 6.393, 24.275], [5.468, 9.897, 21.579], [1.916, 9.895, 25.793], [8.604, 6.233, 17.596], [4.725, 6.397, 25.757], [4.049, 7.944, 20.536], [1.917, 6.392, 25.794], [2.385, 9.697, 19.397], [7.17, 6.409, 25.807], [1.92, 2.894, 25.793], [8.301, 7.715, 12.711], [4.775, 4.653, 23.792], [0.773, 8.146, 25.37], [4.771, 1.15, 23.794], [0.772, 4.645, 25.369], [0.596, 2.808, 18.174], [10.106, 9.655, 16.015], [4.728, 2.905, 25.748], [6.164, 6.347, 21.473], [5.227, 4.575, 21.731], [9.61, 8.316, 21.341], [5.682, 9.752, 16.069], [5.756, 1.52, 21.568], [9.174, 2.268, 18.913], [9.582, 4.831, 21.205], [10.018, 1.16, 23.782], [2.83, 9.854, 22.043], [10.022, 8.154, 23.786], [4.775, 8.145, 23.797], [9.975, 9.909, 25.74], [6.022, 4.655, 25.382], [8.608, 6.409, 24.275], [0.364, 8.308, 18.299], [7.493, 8.157, 23.989], [7.171, 2.906, 25.802], [7.168, 9.906, 25.799], [9.704, 6.731, 19.932], [2.996, 2.752, 20.247], [5.623, 6.208, 18.548], [2.244, 1.145, 23.978], [9.976, 6.403, 25.748], [8.828, 6.435, 22.198], [8.606, 2.91, 24.271], [3.361, 9.896, 24.276], [7.645, 8.171, 20.303], [7.385, 6.449, 19.308], [9.264, 2.992, 21.909], [10.02, 4.657, 23.786], [2.249, 8.144, 23.985], [7.493, 4.662, 23.991], [2.245, 4.645, 23.98], [1.074, 2.176, 20.204], [9.979, 2.905, 25.742], [6.024, 8.152, 25.384], [3.361, 2.897, 24.271], [3.178, 8.66, 16.348], [6.41, 3.776, 14.727], [8.518, 9.897, 18.166], [0.877, 6.955, 16.208], [3.605, 9.621, 20.528], [0.584, 0.657, 18.096], [7.666, 7.112, 14.321], [10.127, 9.773, 17.68], [1.233, 5.024, 21.326], [2.548, 3.494, 18.368], [2.302, 6.33, 20.864], [8.69, 4.934, 16.554], [3.258, 6.104, 16.526], [6.476, 1.28, 17.793], [2.422, 7.408, 15.547], [10.353, 0.397, 13.708], [10.498, 4.517, 19.171], [1.283, 7.645, 21.369], [5.303, 3.732, 17.321], [10.315, 4.525, 16.463], [6.417, 3.746, 16.231], [4.067, 1.007, 20.279], [7.444, 1.384, 20.49], [7.835, 4.604, 20.005], [5.044, 9.499, 18.807], [10.229, 10.034, 20.618], [5.222, 0.082, 17.447], [1.002, 2.357, 16.249], [3.77, 0.88, 17.178], [3.072, 6.56, 14.003], [5.445, 3.069, 20.083]]}, "structure_after_r2SCAN": {"cell_angstrom": [10.5, 10.5, 31.0], "elements": "Si O O O O Si O Si O O O O O O O O Si O O O O Si Si O Si Si Si Si O O O O O O O O O Si O O O Si Si O O O Si O Si Si Si Si O O Si O O O O O O O Si Si O O Si Si O Si O O Hf O O O Hf O O Hf O Hf Hf Hf O O O Hf Hf Hf O O O O O O O O O O O Hf O Hf Hf O O O Hf Hf O Hf O Hf O O O O O Hf Hf O O O O O Hf O O O O Hf Hf O Hf O O O O O O O Hf Hf O O O O Tc O Tc Tc O O Tc Be O O Tc O O O O O Be O O O O O Tc O O O O", "tags": "1111100110011010000000000111011101111111110010011001101101101011000000012121111111212112121212121221222211211111112122222122211122122111222212221111111111111111111111111111111", "positions_angstrom": [[0.974, 9.808, 13.168], [7.219, 4.196, 11.988], [7.326, 8.277, 15.439], [1.596, 8.776, 14.256], [4.106, 10.432, 10.474], [8.188, 0.898, 6.841], [1.486, 5.811, 5.192], [2.79, 0.6, 11.108], [8.321, 5.822, 14.848], [5.612, 6.841, 7.189], [10.018, 4.666, 8.452], [8.066, 3.117, 9.838], [1.242, 5.624, 12.397], [2.063, 1.444, 7.812], [5.979, 6.713, 13.706], [3.98, 1.221, 5.864], [5.26, 0.381, 6.435], [0.76, 6.857, 7.508], [5.217, 0.581, 8.035], [10.128, 4.132, 5.945], [8.543, 2.496, 7.168], [6.962, 6.324, 7.988], [1.515, 7.2, 6.102], [6.756, 0.891, 6.029], [4.861, 9.972, 9.143], [2.554, 5.215, 13.235], [9.592, 2.67, 10.304], [9.583, 1.768, 13.18], [9.312, 0.175, 5.867], [5.309, 3.547, 10.37], [9.762, 6.621, 11.017], [3.671, 4.45, 12.358], [3.102, 7.544, 6.315], [0.261, 8.865, 12.055], [3.145, 2.176, 11.241], [2.281, 10.544, 12.529], [6.27, 9.418, 9.741], [0.655, 3.676, 15.124], [1.612, 0.154, 10.086], [10.338, 1.797, 9.131], [6.762, 5.462, 9.415], [6.845, 3.087, 13.2], [1.259, 4.335, 5.906], [4.125, 8.691, 8.45], [1.45, 5.727, 9.819], [7.865, 5.227, 7.122], [2.407, 1.551, 6.182], [8.797, 9.042, 10.367], [0.41, 5.469, 11.05], [0.943, 5.465, 8.329], [9.067, 4.085, 7.201], [7.738, 9.158, 9.147], [7.972, 1.895, 13.377], [0.387, 9.993, 7.732], [9.45, 8.127, 11.517], [10.262, 3.069, 13.891], [1.448, 0.438, 5.486], [9.706, 1.675, 11.568], [5.417, 2.435, 12.695], [7.754, 7.709, 8.42], [10.322, 3.989, 10.911], [8.077, 10.421, 8.187], [6.854, 4.119, 10.377], [4.383, 3.148, 11.667], [0.643, 8.482, 5.549], [5.111, 9.277, 6.11], [0.287, 9.986, 6.108], [4.492, 8.036, 6.993], [2.027, 2.975, 5.448], [0.948, 0.635, 8.733], [1.867, 4.512, 7.409], [2.002, 4.377, 14.497], [9.044, 9.931, 23.893], [7.88, 3.825, 16.977], [5.163, 9.924, 25.379], [4.12, 4.91, 19.849], [9.601, 1.071, 20.804], [3.896, 6.2, 21.806], [6.788, 3.114, 22.102], [4.303, 5.122, 17.702], [4.13, 2.989, 21.749], [0.275, 6.093, 17.811], [1.209, 1.17, 24.99], [7.65, 2.802, 18.76], [7.929, 1.182, 23.61], [8.746, 9.71, 21.835], [2.389, 6.286, 18.702], [6.46, 1.177, 25.003], [6.968, 8.338, 21.644], [3.801, 6.415, 23.899], [5.831, 9.834, 21.217], [2.354, 9.917, 25.417], [8.808, 6.241, 17.412], [5.163, 6.419, 25.38], [4.26, 7.907, 20.03], [2.356, 6.415, 25.418], [2.628, 9.754, 19.052], [7.608, 6.431, 25.431], [2.358, 2.916, 25.416], [8.381, 7.969, 12.777], [5.213, 4.675, 23.415], [1.211, 8.168, 24.994], [5.209, 1.172, 23.418], [1.21, 4.668, 24.993], [0.936, 2.562, 18.139], [9.888, 9.233, 15.721], [5.166, 2.927, 25.372], [6.53, 6.435, 21.088], [5.687, 4.574, 21.368], [10.07, 8.256, 20.904], [5.68, 10.331, 15.564], [5.961, 1.493, 21.358], [9.556, 2.038, 18.969], [9.944, 4.767, 20.942], [10.456, 1.182, 23.406], [3.24, 9.851, 21.663], [10.46, 8.176, 23.41], [5.213, 8.167, 23.421], [10.413, 9.931, 25.364], [6.46, 4.677, 25.005], [9.046, 6.431, 23.899], [0.285, 8.242, 18.164], [7.931, 8.179, 23.613], [7.609, 2.929, 25.425], [7.606, 9.929, 25.422], [10.075, 6.53, 19.69], [3.48, 2.75, 19.834], [5.967, 6.113, 18.246], [2.682, 1.168, 23.602], [10.415, 6.426, 25.372], [9.198, 6.448, 21.866], [9.044, 2.932, 23.894], [3.799, 9.918, 23.9], [8.1, 8.187, 19.972], [7.662, 6.398, 19.106], [9.596, 2.933, 21.669], [10.458, 4.679, 23.409], [2.687, 8.166, 23.609], [7.931, 4.684, 23.614], [2.683, 4.667, 23.604], [1.693, 1.973, 19.926], [10.417, 2.927, 25.366], [6.462, 8.175, 25.008], [3.799, 2.919, 23.895], [3.445, 8.887, 15.979], [6.684, 3.806, 14.579], [8.606, 10.058, 17.963], [1.232, 7.039, 16.128], [3.908, 9.606, 20.093], [0.722, 0.456, 17.504], [7.508, 7.186, 14.193], [10.112, 9.64, 17.335], [1.631, 4.936, 20.981], [2.815, 3.57, 18.111], [2.684, 6.227, 20.496], [8.765, 5.011, 16.352], [3.671, 6.367, 16.202], [6.596, 1.456, 17.573], [2.669, 7.565, 15.31], [10.383, 0.421, 13.675], [10.735, 4.346, 18.852], [1.67, 7.547, 20.988], [5.241, 3.828, 16.748], [10.343, 4.784, 16.053], [6.58, 3.729, 16.062], [4.492, 0.966, 19.879], [7.664, 1.244, 20.324], [8.13, 4.551, 19.858], [5.245, 9.516, 18.268], [10.711, 9.98, 20.278], [5.31, 0.342, 17.115], [1.062, 2.526, 16.136], [3.825, 1.136, 17.107], [3.146, 6.679, 13.726], [5.82, 3.088, 19.766]]}, "run_times": ["melt and quench of 2 cells with the learned potential PET-MAD, 64 runs (175 atoms): 2,237 to 7,540 s each on 4 vCPUs (AMD EPYC, Intel Xeon).", "r²SCAN relaxation, 126 runs (175 atoms): 213 to 1,659 s each on 16 vCPUs (AMD EPYC, Intel Xeon).", "HSE06 single point, 3 runs (175 atoms): 982 to 1,616 s each on 16 vCPUs (AMD EPYC, Intel Xeon)."]}